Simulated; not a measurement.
{"formula": "BaInAlTe4", "space_group": "P4/nbm", "property": "electronic permittivity and Born charges", "method": {"name": "HSE06 perturbation theory, with the ions held, on the structure from r²SCAN+rVV10", "program": "dft", "known_error": "In our tests of HSE06 on 19 crystals without moments, the electronic permittivity was typically 2% from the measured one, and at worst 35% too low."}, "notes": ["The indices and the reflectance, at normal incidence, hold well below the gap and above the vibrations, and the polarisability is by Clausius and Mossotti's relation. A single permittivity is a mean over directions, and the single index and the reflectance follow from the mean electronic permittivity. The principal indices are listed lowest first, and the birefringence is their spread.", "Tensors have x along a and y in the plane of a and b, and a Born tensor is that of the atom at its site's listed position, with a row for each direction of the field.", "The structure's stability wasn't tested in HSE06.", "The values leave out spin–orbit coupling.", "The remaining notes are on the crystal's structure and ground state.", "The gap in r²SCAN+rVV10 is typically 20 to 30% too narrow, by our tests.", "With spin–orbit coupling a gap in r²SCAN+rVV10 is usually too narrow, so it needn't be nearer the real one than the gap without."], "caution": "Some of these results are doubtful; see the notes after them.", "values": {"electronic_permittivity": 6.66, "refractive_index": 2.58, "principal_refractive_indices": [2.465, 2.465, 2.796], "birefringence": 0.33, "reflectance_below_the_gap": 0.195, "electronic_polarisability_Å3_per_formula_unit": 40.5, "electronic_permittivity_tensor": [[6.08, 0, 0], [0, 6.08, 0], [0, 0, 7.82]], "born_charges_e": [{"site": "Ba", "mean": 2.65, "tensor": [[3.08, 0, 0], [0, 3.08, 0], [0, 0, 1.78]]}, {"site": "In", "mean": 3.02, "tensor": [[2.31, 0, 0], [0, 2.31, 0], [0, 0, 4.44]]}, {"site": "Al", "mean": 2.22, "tensor": [[1.9, 0, 0], [0, 1.9, 0], [0, 0, 2.86]]}, {"site": "Te", "mean": -1.97, "tensor": [[-1.82, 0.23, -0.3], [0.23, -1.82, 0.3], [-0.17, 0.17, -2.27]]}]}, "structure": {"origin_choice": 2, "cell": {"a": 8.606, "c": 7.01}, "sites": [["Ba", "2a", 0.25, 0.25, 0], ["In", "2d", 0.75, 0.25, 0.5], ["Al", "2c", 0.75, 0.25, 0], ["Te", "8m", 0.0786, 0.9214, 0.2345]], "relaxed_in": "r²SCAN+rVV10", "starting_structure": "a calculated one, made by putting other elements into a structure from the Materials Project or the Crystallography Open Database and relaxing it with the learned potential PET-OMat"}, "ground_state": {"method": "r²SCAN+rVV10", "program": "dft", "energy_above_hull_meV_per_atom": 3, "magnetic_order": "none"}, "notes_on_the_results": {"notes": ["Where the gap without exact exchange is narrow or closed, as it is here, HSE06's electronic permittivity can be far off."]}, "run_times": {"this_property": ["HSE06 single point (14 atoms, 3×3×3 k-mesh): 38 s on 16 vCPUs (Intel Xeon).", "HSE06 DFPT permittivity and Born charges with their ground state (14 atoms, 3×3×3 k-mesh, further k-points of its own for the field's response): 5.8 min on 32 vCPUs (Intel Xeon).", "Together these used 3.3 vCPU-hours."]}}